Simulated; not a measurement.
{"formula": "LiNiPO4", "space_group": "Pnma", "property": "relaxed structure and ground state", "method": {"name": "BLYP", "program": "dft", "in_general": "The crystal is relaxed with density functional theory in a plane-wave PAW code, using BLYP, a GGA functional, with spin. DFT starts from a learned potential's guess (PET-MAD or PET-OMat) where that lies near the starting structure, and from the starting structure too where the guess goes far. A few collinear magnetic orders are tried wherever a moment survives, and the relaxation keeps the starting symmetry unless such an order lowers it. All this is at 0 K, for perfectly ordered crystals, without zero-point energy, spin–orbit coupling, a Hubbard U or long-range dispersion forces."}, "values": {"volume_Å3_per_atom": 10.42, "density_g_per_cm3": 3.66, "formation_energy_eV_per_atom": -1.913, "band_gap_eV": 1.45, "least_direct_gap_eV": 1.49, "magnetic_order": "antiferromagnetic", "net_spin_moment_μB_per_formula_unit": 0.0, "largest_atomic_spin_moment_μB": 1.57}, "structure": {"cell": {"a": 10.236, "b": 5.986, "c": 4.763}, "sites": [["Li", "4a", 0, 0, 0], ["Ni", "4c", 0.2241, 0.25, 0.4859], ["P", "4c", 0.4052, 0.25, 0.9198], ["O", "4c", 0.0471, 0.25, 0.7007], ["O", "4c", 0.401, 0.25, 0.2428], ["O", "8d", 0.1659, 0.5437, 0.2785]], "relaxed_in": "BLYP", "starting_structure": "a measured one from the Crystallography Open Database", "before_relaxation": {"space_group": "Pnma", "cell": {"a": 10.032, "b": 5.854, "c": 4.677}, "sites": [["Li", "4a", 0, 0, 0], ["Ni", "4c", 0.2244, 0.25, 0.4825], ["P", "4c", 0.4057, 0.25, 0.9167], ["O", "4c", 0.0508, 0.25, 0.6978], ["O", "4c", 0.3992, 0.25, 0.2427], ["O", "8d", 0.1668, 0.5439, 0.2783]]}}, "measured": ["Measured at an unlisted temperature: a = 10.032 Å, b = 5.854 Å and c = 4.677 Å (Abrahams and Easson, Acta Crystallographica C, 1993; COD 2001689). The relaxed volume is 6.2% larger. In the measured cell, the relaxed fractional coordinates put every atom within 0.04 Å of its measured place."], "notes_on_the_results": {"notes": ["Relaxed LiNiPO₄: space group Pnma, 28 atoms in the primitive cell, 10.42 Å³ per atom, 3.66 g/cm³", "Neighbours: Li has 6 O (2 at 2.12, 2 at 2.17 and 2 at 2.18 Å) [LiO₆ octahedron, angles 71 to 109°]. Ni has 6 O at 2.08 to 2.18 Å [NiO₆ octahedron, angles 69 to 113°]. P has 4 O (1 at 1.54, 1 at 1.56 and 2 at 1.58 Å). O1 has 1 P at 1.56 Å, 1 Ni at 2.08 Å and 2 Li at 2.12 Å. O2 has 1 P at 1.54 Å, 1 Ni at 2.15 Å and 2 Li at 2.18 Å. O3 has 1 P at 1.58 Å, 2 Ni at 2.10 and 2.18 Å and 1 Li at 2.17 Å. The shortest Li–Li distance is 2.99 Å, Li–Ni 3.20 Å and Ni–Ni 3.86 Å.", "Formation energy: −1.913 eV per atom, from bcc Li (space group Im-3m), ferromagnetic fcc Ni (space group Fm-3m), black P (space group Cmce; measured enthalpies usually start from red P or else from white P, which lies higher) and O₂ molecules.", "Magnetism: antiferromagnetic, with no net moment. Spins are opposed in all of the Ni–Ni pairs at 3.86 Å and in none at 4.76 Å. The spins form alternating (010) layers, 3.0 Å apart. The moments within atomic spheres, whose radii are about 0.4 of each atom's shortest bond and so grow with it, are Ni ±1.57, O1 ±0.04, O2 ±0.04 μB.", "This is the lowest state found from 14 collinear starts. On the structure relaxed from parallel spins, rougher runs with fewer k-points give the states these energies in meV per Ni, by the share of Ni–Ni pairs that are opposed: this order (all at 3.86 Å, none at 4.76 Å and none at 5.59 Å), −28; half at 3.86 Å, none at 4.76 Å and none at 5.59 Å, −20; half at 3.86 Å, all at 4.76 Å and all at 5.59 Å, −19.7; half at 3.86 Å, none at 4.76 Å and half at 5.59 Å, −19.6; parallel, 0. With each relaxed and with the full k-points, this state lies 28 meV per Ni below parallel spins. The list leaves out further states, from −19.3 up.", "Band gap (BLYP): 1.45 eV, indirect, from Γ to the zone-boundary point k = (0, 0.5, 0.5). The least direct gap is 1.49 eV, at the zone-boundary point k = (0, 0.5, 0.5). Here k is in the reciprocal axes of the conventional cell."]}, "run_times": {"this_calculation": ["The learned potential PET-OMat, first guess at the structure, which DFT may not use (28 atoms): 10 s on 4 vCPUs (AMD EPYC).", "BLYP single point, 15 runs: from 6 s (28 atoms, 24 k-points, light settings) to 17 s (56 atoms, 12 k-points, spin-polarised, light settings) on 4 vCPUs (AMD EPYC), summing to 2.9 min.", "BLYP single point, 6 runs (spin-polarised): from 7 s (56 atoms, 12 k-points, light settings) to 22 s (28 atoms, 140 k-points) on 16 vCPUs, summing to 64 s.", "BLYP relaxation, 2 runs (28 atoms, 36 k-points, spin-polarised): 11 s (6 steps) and 21 s (8 steps) on 16 vCPUs.", "BLYP single point with band energies, 3 runs (28 atoms, 140 k-points, spin-polarised): from 17 s (bands at 10 k-points) to 46 s (bands at 73 k-points) on 16 vCPUs, summing to 96 s.", "Together these used 64 vCPU-minutes."]}}